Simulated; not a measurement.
{"formula": "MnSc2O4", "space_group": "Fd-3m", "property": "relaxed structure and formation energy", "method": {"name": "r²SCAN+U (U = 1.7 eV on Mn)", "program": "dft", "known_error": "On oxides and halides with a U in our tests, it missed measured formation enthalpies by 0.03 eV per atom and volumes by 1% on average. Its competing phases and elements may have used any of our builds. Put on one zero, their energies agreed within 0.13 meV per atom in nine of ten, but about one magnetic run in fifty ended in another state."}, "notes": ["A learned potential took the relaxation's first steps, and DFT finished it. No distortion of lower symmetry was looked for, except any that an order of spins or orbitals brings, so the crystal may be unstable against one.", "The hull is built from a list of measured and predicted phases of these elements, in the same method. Most of those were relaxed by a learned potential and then loosely by DFT, which in a few left the potential's cell as it was.", "The energies of the metals with a U, and of O₂, F₂ and Cl₂, each have a shift that is fitted to measured formation enthalpies.", "The formation energy is relative to Mn's fitted energy, hcp Sc (ferromagnetic in r²SCAN, unlike the real metal; the moments lower that metal by about 40 meV per Sc atom) and O₂'s fitted energy.", "Our list of phases has no other structure of this formula, so none was compared.", "In our tests on oxides of divalent Mn or Ni, the gap in r²SCAN with a U was mostly too narrow, by up to 1.8 eV.", "r²SCAN+U can choose the wrong magnetic order, or give one to a crystal that really has none."], "structure": {"origin_choice": 2, "cell": {"a": 8.842}, "sites": [["Mn", "8a", 0.125, 0.125, 0.125], ["Sc", "16d", 0.5, 0.5, 0.5], ["O", "32e", 0.2614, 0.2614, 0.2614]], "relaxed_in": "r²SCAN+U (U = 1.7 eV on Mn)", "before_relaxation": {"source": "a calculated one from the Open Quantum Materials Database", "space_group": "Fd-3m", "origin_choice": 2, "cell": {"a": 8.842}, "sites": [["Mn", "8a", 0.125, 0.125, 0.125], ["Sc", "16d", 0.5, 0.5, 0.5], ["O", "32e", 0.2613, 0.2613, 0.2613]]}}, "values": {"formation_energy_eV_per_atom": -3.382, "energy_above_hull_meV_per_atom": 0, "band_gap_eV": 3.5, "gap_is_direct": true, "least_direct_gap_eV": 3.5, "density_g_per_cm3": 4.01, "volume_Å3_per_atom": 12.34, "magnetic_order": "antiferromagnetic", "kind_of_order_is_decided_in_this_method": true, "net_moment_μB_per_formula_unit": 0.0, "dimensions_of_bonding": 3, "is_polar": false, "nearest_neighbours_Å": {"Mn–O": 2.09, "Sc–O": 2.11}, "neighbours": {"Mn": "4 O at 2.09 Å [MnO₄ tetrahedron]", "Sc": "6 O at 2.11 Å [ScO₆ octahedron, angles 84 to 96°]", "O": "1 Mn at 2.09 Å and 3 Sc at 2.11 Å"}, "shortest_distances_of_other_pairs_Å": {"Sc–Sc": 3.13, "Mn–Sc": 3.67, "Mn–Mn": 3.83}, "lowest_mixture_of_other_formulas": [{"formula": "Sc2O3", "space_group": "Ia-3", "share_of_atoms": 0.714, "formation_energy_eV_per_atom": -3.946, "structure_is_from": "the Materials Project"}, {"formula": "MnO", "space_group": "Fm-3m", "share_of_atoms": 0.286, "formation_energy_eV_per_atom": -1.97, "structure_is_from": "the Materials Project"}], "energy_above_that_mixture_meV_per_atom": 0}, "notes_on_the_results": {"notes": ["Through its 4 O, Mn shares corners with 12 Sc. Through its 6 O, Sc shares edges with 6 Sc, and corners with 6 Mn.", "The relaxed crystal is itself among the listed phases, one from OQMD.", "Occupations of the d shells' natural orbitals, out of 1 for each spin, with U = 1.7 eV on Mn: Mn, majority 1.00 × 2, 0.99 × 3 and minority 0.07 × 3, 0.03 × 2.", "The band gap is direct, at Γ. The valence bands are as high at a point near k = (0.2, 0.2, 0), to within 0.01 eV. Here k is in the reciprocal axes of the conventional cell."]}, "run_times": {"relaxation_and_ground_state": ["The learned potential PET-OMat, first guess at the structure, which DFT may not use (14 atoms): 9 s on 4 vCPUs (AMD EPYC).", "r²SCAN+U single point, 8 runs (spin-polarised): from 7 s (14 atoms, 4×4×4 k-mesh, light settings) to 17 s (28 atoms, 32 k-points, light settings) on 4 vCPUs, summing to 94 s.", "r²SCAN+U relaxation (14 atoms, 4×4×4 k-mesh, spin-polarised, 5 steps): 12 s on 4 vCPUs (AMD EPYC).", "r²SCAN+U single point with band energies (14 atoms, 6×6×6 k-mesh, bands at 32 k-points, spin-polarised): 14 s on 16 vCPUs (Intel Xeon).", "r²SCAN+U single point with band energies (14 atoms, 6×6×6 k-mesh, bands at 9 k-points, spin-polarised): 17 s on 4 vCPUs (Intel Xeon).", "Together these used 13 vCPU-minutes."]}}